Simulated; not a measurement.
{"formula": "K2Pt(IO3)6", "space_group": "R-3", "property": "spin–orbit splittings at the band edges", "method": {"name": "r²SCAN with spin–orbit coupling", "program": "dft", "known_error": "In our tests on 11 semiconductors with no atom heavier than tellurium, r²SCAN's split-off energies were typically 5% under the measured ones (in Carrier and Wei, arXiv:cond-mat/0403409), while its gaps are usually too narrow, and its spin splittings have had only one test against measurement (Sakano et al., arXiv:1205.3005)."}, "notes": ["The bands, and so the gap, were made self-consistent with spin–orbit coupling, with no atom moved.", "The crystal has an inversion, which with time reversal keeps every level twofold, so no band's spins are split.", "Coordinates of k are in the reciprocal axes of the conventional cell.", "The remaining notes are on the crystal's structure and ground state.", "In our tests on compounds of Rh, Ir, Pd, Pt or Au with oxygen or a halogen, the gap in r²SCAN was typically 30 to 50% narrower than HSE06's, which may itself be too wide.", "With spin–orbit coupling a gap in r²SCAN is usually too narrow, so it needn't be nearer the real one than the gap without."], "values": {"r²SCAN_gap_without_the_coupling_eV": 2.93, "r²SCAN_gap_with_the_coupling_eV": 2.72, "valence_top_at": "Γ", "conduction_bottom_at": "zone-boundary point k = (0, 1, 0.5)", "valence_spin_splitting_meV": 0, "valence_spin_splitting_coefficient_α_eV_Å": 0, "conduction_spin_splitting_meV": 0, "conduction_spin_splitting_coefficient_α_eV_Å": 0}, "structure": {"cell": {"a": 11.241, "c": 11.403}, "sites": [["K", "6c", 0, 0, 0.3247], ["Pt", "3a", 0, 0, 0], ["I", "18f", 0.0182, 0.4093, 0.7749], ["O", "18f", 0.0536, 0.5716, 0.3607], ["O", "18f", 0.0744, 0.9121, 0.108], ["O", "18f", 0.0672, 0.5399, 0.119]], "relaxed_in": "r²SCAN", "starting_structure": "a calculated one from the Materials Cloud three-dimensional crystals database, as copied in the data set Massive Atomic Diversity"}, "ground_state": {"method": "r²SCAN", "program": "dft", "energy_above_hull_meV_per_atom": 0, "magnetic_order": "none"}, "notes_on_the_results": {"notes": ["Without the coupling, the valence edge at Γ has three levels within 74 meV. With it, the second pair of levels there lies 387 meV lower than the first, and the third 443 meV lower. The closest fit to one threefold level has a split-off energy of 411 meV, with the reverse of the coupling's sign in p orbitals. That doesn't count as a value, since without the coupling another level lies 385 meV lower, and the coupling here may be strong enough to mingle the two.", "Without the coupling, the conduction edge at the zone-boundary point k = (0, 1, 0.5) has three levels within 229 meV. With it, the second pair of levels there lies 57 meV higher than the first, and the third 183 meV higher. The closest fit to one threefold level has a split-off energy of 54 meV. That doesn't count as a value, since the fit misses one of the levels by 52 meV."]}, "run_times": {"this_property": ["r²SCAN+SOC single point with band energies (27 atoms, 3×3×3 k-mesh, with a search for the band edges over many further k-points): 20 s on 16 vCPUs (AMD EPYC)."]}}